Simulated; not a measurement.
{"formula": "CuIn4AlSe8", "space_group": "P-42m", "property": "orbital make-up of the electronic states", "method": {"name": "r²SCAN+rVV10, with Löwdin's projections of the states", "program": "our DFT code", "known_error": "In our tests on 61 crystals, our DFT code and VASP agreed within 0.05 eV on a centre and 1 point on a share nine times in ten, but another choice of orbitals often changes a share by 10 to 60% of itself, and typically moves a centre by 0.1 eV, or by 0.3 for an early metal's d and 0.7 for a metal's p."}, "notes": ["Our DFT code projects the states on free atoms' orbitals, made orthogonal by Löwdin's method, and our own script averages over energy, so counts and shares are approximate.", "A shell's centre is the mean energy of the middle 80% of its filled states, over all its element's atoms, and its marks are the means around their 10% and 90% points. Its count includes its share of the bonds, so a formally empty shell has one too.", "The shares of the highest filled and the lowest empty state are means over any states that are degenerate with them. Those within 0.3 eV can differ, since a flatter band nearby can outweigh that state.", "The rest of the states lies in shells that aren't named, such as most elements' outer s, or in no orbital, as between the atoms. Most metals' empty p shells aren't projected on, so their neighbours' counts and shares take in part of that weight.", "These states are calculated without spin–orbit coupling, which would split In 5p and Se 4p.", "The remaining notes are on the crystal's structure and ground state.", "r²SCAN+rVV10 puts Cu's and Ag's filled d levels too high, so such a compound's gap is typically 0.6 to 1.1 eV too narrow, and can close."], "caution": "Some of these results are doubtful; see the notes after them.", "values": {"filled_shells": {"Cu 3d": {"electrons_per_atom": 9.8, "centre_eV": -1.2, "lower_mark_eV": -2.8, "upper_mark_eV": -0.2}, "In 5s": {"electrons_per_atom": 1.0, "centre_eV": -6.39, "lower_mark_eV": -12.5, "upper_mark_eV": -3.6}, "In 5p": {"electrons_per_atom": 1.6, "centre_eV": null, "lower_mark_eV": null, "upper_mark_eV": -1.8}, "Al 3p": {"electrons_per_atom": 1.7, "centre_eV": null, "lower_mark_eV": null, "upper_mark_eV": -2.7}, "Se 4p": {"electrons_per_atom": 4.6, "centre_eV": -3.03, "lower_mark_eV": -5.7, "upper_mark_eV": -1.1}}, "shares_within_0.3_eV_of_the_valence_band_top_percent": {"Cu 3d": 48, "Se 4p": 44, "In 5p": 3, "In 5s": 1, "the rest": 4}, "shares_within_0.3_eV_of_the_conduction_band_bottom_percent": {"In 5s": 38, "Se 4p": 34, "Cu 3d": 3, "In 5p": 3, "the rest": 21}, "shares_of_the_highest_filled_state_percent": {"Se 4p": 55, "Cu 3d": 42, "In 5s": 1, "the rest": 2}, "shares_of_the_lowest_empty_state_percent": {"In 5s": 42, "Se 4p": 31, "Cu 3d": 3, "the rest": 24}}, "structure": {"cell": {"a": 5.789, "c": 11.211}, "sites": [["Cu", "1a", 0, 0, 0], ["In", "4m", 0, 0.5, 0.2447], ["Al", "1b", 0.5, 0.5, 0.5], ["Se", "4n", 0.2436, 0.2436, 0.3952], ["Se", "4n", 0.2562, 0.2562, 0.8927]], "relaxed_in": "r²SCAN+rVV10", "starting_structure": "a calculated one, made by putting other elements into a structure from the Materials Project or the Crystallography Open Database and relaxing it with the learned potential PET-OMat"}, "ground_state": {"method": "r²SCAN+rVV10", "program": "our DFT code", "energy_above_hull_meV_per_atom": 8, "magnetic_order": "none"}, "notes_on_the_results": {"notes": ["Part of In 5p lies far down, among the s bands, which pull its lower mark down to −13.3 eV, and can pull its centre too, which comes out at −5.55 eV, so neither is given as a value.", "Part of Al 3p lies far down, among the s bands, which pull its lower mark down to −13.6 eV, and can pull its centre too, which comes out at −6.56 eV, so neither is given as a value.", "Energies are from the valence-band top, and states are counted down to −12 eV, or −17 for In 5s, In 5p, Al 3p and Se 4p. A shell may have gaps between its marks, so its centre is a mean and needn't be a level. Weight in a distant band can pull a mark far out, and the centre too.", "At the conduction-band bottom the band is so light that few k-points lie near it, so the shares within 0.3 eV of it may be off by 10 points."]}, "run_times": {"this_property": ["Our DFT code, r²SCAN+rVV10 single point with density of states (14 atoms, 75 k-points, 500-point k-mesh for the density of states): 38 s on 16 vCPUs (AMD EPYC)."]}}